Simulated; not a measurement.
{"material": "amorphous Be₀.₈Ta₀.₂O₁.₁₁N₀.₁₂ on Ge", "family": "amorphous insulators on silicon, germanium and other cubic channels", "design": {"channel": "Ge", "host": "Be", "guest": "Ta", "share": 0.2, "nitrogen": 0.1}, "what": "one periodic stack of amorphous Be₀.₈Ta₀.₂O₁.₁₁N₀.₁₂ and Ge(001), with two interfaces", "formula": "Be60Ta15Ge88N11O97", "method": "A stack is periodic, with two abrupt interfaces on Ge(001), and has no native oxide, interlayer, hydrogen or fixed charge. The insulator has just enough extra anions to take the electrons of the faces' cut bonds. The insulator was melted and quenched between the faces by the learned potential PET-MAD, with every mass set to 25 u, under restraints that keep the channel whole, its back bonds free of anions, the anions apart and the film unpolarised. Then r²SCAN relaxed it for up to about eight steps at one k-point, with the channel's inner planes held, and lined up the two sides by the potentials at their atoms. The insulator's edges are medians over 6 cells of the glass alone, which PET-MAD quenched and r²SCAN relaxed. They are from PBE0 with 1/ε∞ of exact exchange, in one snapshot of PET-MAD's zero-point and 300 K vibrations. The channel's edges are HSE06's at r²SCAN's lattice, with the valence edge raised as spin–orbit coupling raises r²SCAN's. The code is our DFT code, but for the channel's lattice and spin–orbit shift and the glass's ε∞, which are VASP's.", "check_against_measurements": {"summary": "This method failed its check, against internal photoemission from one group on 12 channels and photoemission from seven groups on silicon. Between channels, a change in the insulator's conduction edge over the channel's valence edge was 0.68 eV off (root mean square), where 0.5 was allowed and predicting no change gives 0.70. A change of insulator was 0.69 eV off for electrons, against 0.64, and 0.87 for holes, against 0.92. Without silica, both were about twice as far off as predicting no change. Against internal photoemission, the conduction edges of insulators other than silica lay 0.5 eV too low on silicon, on average, and 0.5 eV too high on germanium. Barriers for holes were 0.7 eV too high on average, and Al₂O₃'s and HfO₂'s on silicon 0.9 to 2.3 eV too high. Nine of the alloy channels weren't compared, SiGe among them. The channel's gap, which the barrier for electrons subtracts, is unchecked, as are the density, the permittivity and the bonds.", "properties": {}}, "caveats": ["The potential feels no long-range field, and it sets where the ions near the interface end up, and so the interface's dipole. Melting eight pairs again in r²SCAN moved their mean barriers by up to 0.7 eV, and the standard errors leave that out.", "A stack has a gap if r²SCAN gives it over 0.3 eV at its one k-point. The others are averaged in, and the mean is unsound if they are the majority.", "By our own rule, a cell is partly crystallised if its cations' strongest Bragg peak is over half a perfect crystal's. Glassy ones have 0.15 to 0.4 of it, and some lie between.", "The hybrid's gaps of these glasses can miss those of real films by about 2 eV either way. Silica's is 9.9 eV against a measured 8.9 (Afanas'ev and Stesmans, 2000)."], "this_stack": {"electron_barrier_ev": 2.465, "hole_barrier_ev": 2.88, "r2scan_gap_at_one_k_point_ev": 0.166}, "mean_of_all_stacks": {"electron_barrier_ev": 2.541, "hole_barrier_ev": 2.804, "percent_with_a_gap": 90.0}, "partly_crystallised": false, "strongest_bragg_peak_of_the_cations": 0.099, "mean_atom_of_the_channel_faces": {"bonds_to_insulator_anions": 1.875, "bonds_to_insulator_cations": 0.062, "bonds_along_the_face": 0.125, "share_with_under_four_bonds": 0.0}, "largest_force_left_ev_angstrom": 0.308, "quench_ps": 15.0, "structure_from_learned_potential": {"lattice_angstrom": [[11.361, 0.0, 0.0], [0.0, 11.361, 0.0], [0.0, 0.0, 30.924]], "sites_fractional": [["Ge", 0.9942, 0.0102, 0.4665], ["Ge", 0.2965, 0.3009, 0.4542], ["Ge", 0.03, 0.5061, 0.4606], ["Ge", 0.2269, 0.7325, 0.451], ["Ge", 0.5028, 0.0232, 0.4569], ["Ge", 0.7011, 0.2552, 0.4665], ["Ge", 0.4548, 0.4623, 0.4501], ["Ge", 0.7823, 0.7804, 0.4605], ["Ge", 0.1325, 0.3782, 0.4104], ["Ge", 0.373, 0.1359, 0.4105], ["Ge", 0.1188, 0.8893, 0.4141], ["Ge", 0.3757, 0.6273, 0.4091], ["Ge", 0.6157, 0.3766, 0.4087], ["Ge", 0.8671, 0.1464, 0.422], ["Ge", 0.6277, 0.8811, 0.416], ["Ge", 0.8825, 0.6223, 0.4174], ["Ge", 0.9993, 0.2497, 0.37], ["Ge", 0.2498, 0.003, 0.3679], ["Ge", 0.999, 0.7526, 0.3689], ["Ge", 0.2513, 0.5031, 0.3645], ["Ge", 0.5009, 0.2479, 0.3638], ["Ge", 0.7556, 0.0084, 0.3709], ["Ge", 0.5069, 0.7545, 0.3683], ["Ge", 0.7526, 0.5041, 0.3694], ["Ge", 0.125, 0.125, 0.3215], ["Ge", 0.375, 0.375, 0.3215], ["Ge", 0.125, 0.625, 0.3215], ["Ge", 0.375, 0.875, 0.3215], ["Ge", 0.625, 0.125, 0.3215], ["Ge", 0.875, 0.375, 0.3215], ["Ge", 0.625, 0.625, 0.3215], ["Ge", 0.875, 0.875, 0.3215], ["Ge", 0.0, 0.0, 0.2755], ["Ge", 0.25, 0.25, 0.2755], ["Ge", 0.0, 0.5, 0.2755], ["Ge", 0.25, 0.75, 0.2755], ["Ge", 0.5, 0.0, 0.2755], ["Ge", 0.75, 0.25, 0.2755], ["Ge", 0.5, 0.5, 0.2755], ["Ge", 0.75, 0.75, 0.2755], ["Ge", 0.125, 0.375, 0.2296], ["Ge", 0.375, 0.125, 0.2296], ["Ge", 0.125, 0.875, 0.2296], ["Ge", 0.375, 0.625, 0.2296], ["Ge", 0.625, 0.375, 0.2296], ["Ge", 0.875, 0.125, 0.2296], ["Ge", 0.625, 0.875, 0.2296], ["Ge", 0.875, 0.625, 0.2296], ["Ge", 0.0, 0.25, 0.1837], ["Ge", 0.25, 0.0, 0.1837], ["Ge", 0.0, 0.75, 0.1837], ["Ge", 0.25, 0.5, 0.1837], ["Ge", 0.5, 0.25, 0.1837], ["Ge", 0.75, 0.0, 0.1837], ["Ge", 0.5, 0.75, 0.1837], ["Ge", 0.75, 0.5, 0.1837], ["Ge", 0.125, 0.125, 0.1378], ["Ge", 0.375, 0.375, 0.1378], ["Ge", 0.125, 0.625, 0.1378], ["Ge", 0.375, 0.875, 0.1378], ["Ge", 0.625, 0.125, 0.1378], ["Ge", 0.875, 0.375, 0.1378], ["Ge", 0.625, 0.625, 0.1378], ["Ge", 0.875, 0.875, 0.1378], ["Ge", 0.9988, 0.9981, 0.089], ["Ge", 0.2589, 0.2431, 0.0901], ["Ge", 0.0019, 0.501, 0.0952], ["Ge", 0.2454, 0.757, 0.0947], ["Ge", 0.5089, 0.9955, 0.0889], ["Ge", 0.7455, 0.2481, 0.0899], ["Ge", 0.5053, 0.4955, 0.0899], ["Ge", 0.753, 0.75, 0.088], ["Ge", 0.1342, 0.3844, 0.0523], ["Ge", 0.3845, 0.1175, 0.0406], ["Ge", 0.1319, 0.873, 0.0433], ["Ge", 0.3799, 0.6411, 0.0537], ["Ge", 0.6091, 0.3533, 0.0389], ["Ge", 0.8654, 0.1172, 0.0431], ["Ge", 0.6423, 0.884, 0.0385], ["Ge", 0.8817, 0.612, 0.0455], ["Ge", 0.9968, 0.2655, 0.0135], ["Ge", 0.2892, 0.96, 0.9973], ["Ge", 0.0318, 0.7163, 0.0014], ["Ge", 0.2539, 0.5208, 0.0089], ["Ge", 0.5004, 0.2065, 0.9789], ["Ge", 0.7293, 0.0386, 0.9834], ["Ge", 0.4968, 0.758, 0.0019], ["Ge", 0.7748, 0.4588, 0.0023], ["O", 0.8532, 0.3797, 0.89], ["O", 0.4416, 0.8066, 0.5735], ["O", 0.955, 0.2753, 0.8288], ["Be", 0.9815, 0.8109, 0.685], ["Be", 0.4685, 0.133, 0.5965], ["O", 0.5798, 0.1374, 0.569], ["O", 0.9403, 0.5366, 0.8285], ["Be", 0.7262, 0.6792, 0.5525], ["Be", 0.789, 0.7595, 0.8073], ["Ta", 0.189, 0.2636, 0.6356], ["Ta", 0.5803, 0.7665, 0.6091], ["Be", 0.7516, 0.1105, 0.8069], ["Be", 0.4069, 0.6289, 0.7469], ["Be", 0.4337, 0.5719, 0.9456], ["N", 0.2148, 0.8408, 0.7211], ["O", 0.1152, 0.4218, 0.636], ["Be", 0.586, 0.5905, 0.6937], ["O", 0.761, 0.9035, 0.7275], ["Ta", 0.0887, 0.0901, 0.9358], ["O", 0.1362, 0.8337, 0.7978], ["Ta", 0.338, 0.9119, 0.5509], ["Ta", 0.008, 0.1525, 0.7935], ["Be", 0.2703, 0.2767, 0.8036], ["Be", 0.9754, 0.4054, 0.6273], ["Be", 0.6403, 0.9568, 0.7229], ["Be", 0.6715, 0.032, 0.6448], ["Be", 0.4261, 0.9728, 0.7502], ["O", 0.6192, 0.0574, 0.6905], ["Be", 0.8401, 0.786, 0.7265], ["O", 0.8954, 0.3584, 0.9787], ["O", 0.275, 0.254, 0.5061], ["Be", 0.0173, 0.1522, 0.5618], ["O", 0.5802, 0.3664, 0.8424], ["Be", 0.8722, 0.9878, 0.7282], ["O", 0.9515, 0.1974, 0.9134], ["O", 0.8558, 0.0894, 0.7704], ["O", 0.4122, 0.9678, 0.4986], ["Be", 0.5729, 0.7787, 0.7667], ["O", 0.5897, 0.3815, 0.7584], ["O", 0.5477, 0.3918, 0.5886], ["O", 0.4089, 0.2583, 0.9346], ["Be", 0.4973, 0.1071, 0.6824], ["Be", 0.6566, 0.6292, 0.9333], ["Be", 0.7454, 0.0365, 0.8903], ["Be", 0.4534, 0.3812, 0.7585], ["Be", 0.9011, 0.3145, 0.9304], ["N", 0.1383, 0.6151, 0.4771], ["O", 0.4853, 0.6335, 0.844], ["Be", 0.7971, 0.5062, 0.9044], ["Be", 0.3947, 0.987, 0.8339], ["Be", 0.8957, 0.5463, 0.5724], ["O", 0.1791, 0.1736, 0.8011], ["Be", 0.0589, 0.1152, 0.7058], ["O", 0.104, 0.2233, 0.9757], ["O", 0.0921, 0.4205, 0.8755], ["N", 0.8725, 0.721, 0.6787], ["N", 0.3972, 0.2576, 0.7756], ["Ta", 0.7406, 0.1455, 0.5603], ["O", 0.9369, 0.4247, 0.5808], ["O", 0.3696, 0.0447, 0.5827], ["O", 0.3245, 0.6405, 0.92], ["Be", 0.8612, 0.707, 0.9321], ["O", 0.9459, 0.6509, 0.6003], ["Be", 0.6936, 0.607, 0.7547], ["O", 0.174, 0.8956, 0.5707], ["Be", 0.2462, 0.2563, 0.5528], ["Ta", 0.4447, 0.371, 0.6382], ["Be", 0.877, 0.2233, 0.8705], ["O", 0.5354, 0.6574, 0.9588], ["O", 0.3359, 0.9927, 0.7873], ["Be", 0.2151, 0.4204, 0.8429], ["O", 0.267, 0.5444, 0.8541], ["Be", 0.8475, 0.8783, 0.533], ["Be", 0.037, 0.0118, 0.6443], ["O", 0.3361, 0.6378, 0.6996], ["O", 0.8976, 0.8857, 0.4768], ["O", 0.7319, 0.7434, 0.9305], ["O", 0.5599, 0.6565, 0.7432], ["O", 0.155, 0.4994, 0.7264], ["O", 0.9011, 0.6006, 0.9065], ["Ta", 0.1778, 0.5765, 0.9062], ["Be", 0.6508, 0.4059, 0.7134], ["Be", 0.9445, 0.6433, 0.861], ["Be", 0.7215, 0.8695, 0.9165], ["N", 0.1573, 0.1038, 0.6626], ["Be", 0.0708, 0.4512, 0.7626], ["O", 0.1767, 0.4012, 0.7935], ["Be", 0.4209, 0.7421, 0.8249], ["O", 0.3604, 0.515, 0.6252], ["Be", 0.6251, 0.627, 0.8388], ["O", 0.3144, 0.3164, 0.8513], ["Be", 0.8984, 0.1352, 0.6401], ["O", 0.7871, 0.1277, 0.8559], ["Be", 0.2508, 0.8016, 0.771], ["Be", 0.6346, 0.4256, 0.801], ["O", 0.9934, 0.0569, 0.5994], ["N", 0.5414, 0.4954, 0.4956], ["Ta", 0.2393, 0.5189, 0.6688], ["O", 0.0298, 0.9452, 0.9037], ["O", 0.453, 0.8674, 0.8427], ["O", 0.6157, 0.1211, 0.4733], ["O", 0.8143, 0.6875, 0.7648], ["O", 0.5445, 0.4441, 0.6803], ["Ta", 0.4964, 0.2225, 0.8213], ["Be", 0.093, 0.8912, 0.75], ["O", 0.1272, 0.231, 0.5749], ["O", 0.385, 0.4758, 0.9804], ["Be", 0.5721, 0.4579, 0.8805], ["O", 0.018, 0.2337, 0.7336], ["N", 0.8021, 0.9746, 0.9366], ["Be", 0.3939, 0.5702, 0.8736], ["O", 0.3125, 0.8499, 0.6457], ["O", 0.1892, 0.1952, 0.8989], ["O", 0.7861, 0.5559, 0.5436], ["Ta", 0.036, 0.856, 0.8494], ["O", 0.9388, 0.058, 0.683], ["Ta", 0.902, 0.3422, 0.705], ["O", 0.5957, 0.6343, 0.5657], ["O", 0.9503, 0.7825, 0.9587], ["Be", 0.9302, 0.3502, 0.5397], ["O", 0.9658, 0.8466, 0.5608], ["O", 0.1602, 0.6682, 0.6507], ["O", 0.5388, 0.901, 0.7504], ["O", 0.9572, 0.2676, 0.6495], ["O", 0.6675, 0.5592, 0.8827], ["Ta", 0.6328, 0.4642, 0.5429], ["O", 0.3219, 0.2819, 0.5945], ["Be", 0.5881, 0.8633, 0.8468], ["N", 0.6235, 0.1323, 0.9571], ["O", 0.0606, 0.874, 0.6493], ["O", 0.613, 0.9231, 0.6239], ["O", 0.092, 0.7018, 0.8775], ["O", 0.409, 0.1117, 0.8572], ["Ta", 0.2553, 0.9625, 0.6816], ["O", 0.6486, 0.767, 0.8144], ["O", 0.7077, 0.5379, 0.8004], ["O", 0.392, 0.0378, 0.7061], ["O", 0.3941, 0.8569, 0.9773], ["Be", 0.325, 0.2085, 0.8869], ["O", 0.2766, 0.7724, 0.5045], ["O", 0.7301, 0.5141, 0.9521], ["O", 0.7679, 0.1187, 0.6222], ["O", 0.6175, 0.1311, 0.7984], ["O", 0.0481, 0.046, 0.5185], ["O", 0.7493, 0.3057, 0.7061], ["Ta", 0.0807, 0.7528, 0.5991], ["O", 0.3588, 0.7278, 0.7812], ["O", 0.9059, 0.4754, 0.6669], ["Be", 0.9374, 0.9241, 0.9484], ["Be", 0.2623, 0.7452, 0.6806], ["O", 0.7491, 0.7516, 0.5974], ["N", 0.2969, 0.3453, 0.675], ["O", 0.971, 0.4064, 0.4965], ["O", 0.9324, 0.4512, 0.754], ["O", 0.2375, 0.0148, 0.9478], ["O", 0.5638, 0.682, 0.6581], ["Be", 0.8391, 0.5854, 0.6871], ["O", 0.4579, 0.4764, 0.9062], ["O", 0.7536, 0.7743, 0.5162], ["O", 0.1384, 0.6101, 0.9738], ["Be", 0.2252, 0.0663, 0.7773], ["O", 0.6646, 0.9309, 0.8769], ["Be", 0.198, 0.666, 0.5207], ["O", 0.7824, 0.0031, 0.5379], ["Be", 0.8477, 0.72, 0.6283], ["Be", 0.044, 0.9613, 0.5611], ["Be", 0.3682, 0.3918, 0.9378], ["O", 0.9673, 0.8679, 0.7314], ["Be", 0.8598, 0.5471, 0.7887], ["O", 0.1691, 0.6524, 0.5668], ["Be", 0.1563, 0.3266, 0.9064], ["O", 0.0066, 0.0095, 0.9805], ["O", 0.0152, 0.0154, 0.8262], ["Be", 0.9607, 0.4152, 0.8542], ["N", 0.8949, 0.7813, 0.8406], ["O", 0.9023, 0.2179, 0.5488], ["Be", 0.2533, 0.4703, 0.7604], ["O", 0.1168, 0.0354, 0.7459], ["N", 0.7077, 0.3072, 0.5215], ["O", 0.7187, 0.5412, 0.7094], ["O", 0.4806, 0.1937, 0.644], ["O", 0.2303, 0.4187, 0.9313], ["O", 0.3823, 0.4947, 0.7596]]}, "structure_after_r2scan": {"lattice_angstrom": [[11.361, 0.0, 0.0], [0.0, 11.361, 0.0], [0.0, 0.0, 30.924]], "sites_fractional": [["Ge", 0.9861, 0.0045, 0.4668], ["Ge", 0.2897, 0.2945, 0.4546], ["Ge", 0.0246, 0.5024, 0.4623], ["Ge", 0.2194, 0.7276, 0.4522], ["Ge", 0.5044, 0.0218, 0.4606], ["Ge", 0.6962, 0.2545, 0.4669], ["Ge", 0.4438, 0.4551, 0.4517], ["Ge", 0.7766, 0.7775, 0.4595], ["Ge", 0.1278, 0.375, 0.4111], ["Ge", 0.3733, 0.1316, 0.4124], ["Ge", 0.1171, 0.8879, 0.4148], ["Ge", 0.3719, 0.6252, 0.4106], ["Ge", 0.6104, 0.3791, 0.4094], ["Ge", 0.8631, 0.1444, 0.4221], ["Ge", 0.6226, 0.8801, 0.4164], ["Ge", 0.8799, 0.6199, 0.4177], ["Ge", 0.9964, 0.2482, 0.3699], ["Ge", 0.2497, 0.0016, 0.3684], ["Ge", 0.9977, 0.751, 0.3696], ["Ge", 0.2483, 0.5008, 0.3656], ["Ge", 0.4991, 0.2461, 0.3651], ["Ge", 0.7528, 0.0067, 0.3714], ["Ge", 0.5028, 0.7519, 0.3687], ["Ge", 0.751, 0.5019, 0.3693], ["Ge", 0.125, 0.125, 0.3215], ["Ge", 0.375, 0.375, 0.3215], ["Ge", 0.125, 0.625, 0.3215], ["Ge", 0.375, 0.875, 0.3215], ["Ge", 0.625, 0.125, 0.3215], ["Ge", 0.875, 0.375, 0.3215], ["Ge", 0.625, 0.625, 0.3215], ["Ge", 0.875, 0.875, 0.3215], ["Ge", 0.0, 0.0, 0.2755], ["Ge", 0.25, 0.25, 0.2755], ["Ge", 0.0, 0.5, 0.2755], ["Ge", 0.25, 0.75, 0.2755], ["Ge", 0.5, 0.0, 0.2755], ["Ge", 0.75, 0.25, 0.2755], ["Ge", 0.5, 0.5, 0.2755], ["Ge", 0.75, 0.75, 0.2755], ["Ge", 0.125, 0.375, 0.2296], ["Ge", 0.375, 0.125, 0.2296], ["Ge", 0.125, 0.875, 0.2296], ["Ge", 0.375, 0.625, 0.2296], ["Ge", 0.625, 0.375, 0.2296], ["Ge", 0.875, 0.125, 0.2296], ["Ge", 0.625, 0.875, 0.2296], ["Ge", 0.875, 0.625, 0.2296], ["Ge", 0.0, 0.25, 0.1837], ["Ge", 0.25, 0.0, 0.1837], ["Ge", 0.0, 0.75, 0.1837], ["Ge", 0.25, 0.5, 0.1837], ["Ge", 0.5, 0.25, 0.1837], ["Ge", 0.75, 0.0, 0.1837], ["Ge", 0.5, 0.75, 0.1837], ["Ge", 0.75, 0.5, 0.1837], ["Ge", 0.125, 0.125, 0.1378], ["Ge", 0.375, 0.375, 0.1378], ["Ge", 0.125, 0.625, 0.1378], ["Ge", 0.375, 0.875, 0.1378], ["Ge", 0.625, 0.125, 0.1378], ["Ge", 0.875, 0.375, 0.1378], ["Ge", 0.625, 0.625, 0.1378], ["Ge", 0.875, 0.875, 0.1378], ["Ge", 0.9995, 0.9967, 0.0896], ["Ge", 0.257, 0.2428, 0.091], ["Ge", 0.0019, 0.4995, 0.0953], ["Ge", 0.2437, 0.7589, 0.0953], ["Ge", 0.5066, 0.9931, 0.0901], ["Ge", 0.7475, 0.2466, 0.091], ["Ge", 0.5019, 0.4982, 0.0912], ["Ge", 0.7524, 0.7484, 0.0886], ["Ge", 0.1305, 0.3806, 0.0515], ["Ge", 0.3847, 0.1185, 0.0431], ["Ge", 0.1282, 0.872, 0.0424], ["Ge", 0.3736, 0.6394, 0.0539], ["Ge", 0.6112, 0.3578, 0.0429], ["Ge", 0.8637, 0.1115, 0.0436], ["Ge", 0.6379, 0.8791, 0.0388], ["Ge", 0.8792, 0.6094, 0.0455], ["Ge", 0.9901, 0.2621, 0.0138], ["Ge", 0.2862, 0.9653, 0.9992], ["Ge", 0.0259, 0.7137, 0.0016], ["Ge", 0.2416, 0.525, 0.0098], ["Ge", 0.5122, 0.2179, 0.9895], ["Ge", 0.7276, 0.0325, 0.986], ["Ge", 0.4873, 0.7557, 0.0022], ["Ge", 0.7701, 0.4575, 0.003], ["O", 0.8398, 0.3713, 0.8911], ["O", 0.4359, 0.8016, 0.5733], ["O", 0.9411, 0.2622, 0.83], ["Be", 0.9721, 0.7928, 0.6826], ["Be", 0.4522, 0.1252, 0.5978], ["O", 0.5639, 0.1287, 0.5707], ["O", 0.9232, 0.5245, 0.828], ["Be", 0.716, 0.6721, 0.5503], ["Be", 0.7765, 0.7501, 0.8053], ["Ta", 0.1669, 0.2554, 0.6349], ["Ta", 0.5732, 0.7574, 0.6088], ["Be", 0.7294, 0.104, 0.8093], ["Be", 0.3887, 0.6225, 0.7448], ["Be", 0.4176, 0.5723, 0.9436], ["N", 0.2045, 0.8448, 0.7183], ["O", 0.0979, 0.4176, 0.6334], ["Be", 0.5701, 0.5781, 0.6928], ["O", 0.7493, 0.8903, 0.7242], ["Ta", 0.075, 0.0798, 0.9363], ["O", 0.123, 0.829, 0.7962], ["Ta", 0.3297, 0.9049, 0.5516], ["Ta", 0.9846, 0.1376, 0.793], ["Be", 0.2497, 0.2725, 0.7944], ["Be", 0.9589, 0.3971, 0.6261], ["Be", 0.6293, 0.9466, 0.7197], ["Be", 0.6629, 0.0268, 0.6434], ["Be", 0.4116, 0.9575, 0.7452], ["O", 0.6104, 0.0526, 0.6894], ["Be", 0.826, 0.7699, 0.7236], ["O", 0.8837, 0.3522, 0.9799], ["O", 0.2656, 0.248, 0.5066], ["Be", 0.0038, 0.1413, 0.5594], ["O", 0.5567, 0.3598, 0.8419], ["Be", 0.863, 0.966, 0.7205], ["O", 0.9298, 0.1849, 0.916], ["O", 0.8347, 0.0848, 0.7733], ["O", 0.4108, 0.9706, 0.5029], ["Be", 0.561, 0.77, 0.7649], ["O", 0.5747, 0.3704, 0.7582], ["O", 0.5468, 0.3858, 0.593], ["O", 0.4194, 0.2685, 0.9495], ["Be", 0.4877, 0.1008, 0.6819], ["Be", 0.6427, 0.6211, 0.9339], ["Be", 0.7347, 0.0229, 0.8913], ["Be", 0.4381, 0.374, 0.7534], ["Be", 0.8812, 0.303, 0.9317], ["N", 0.1316, 0.6126, 0.4793], ["O", 0.4717, 0.625, 0.8423], ["Be", 0.7828, 0.4973, 0.9045], ["Be", 0.38, 0.9709, 0.8279], ["Be", 0.8824, 0.5356, 0.5695], ["O", 0.1746, 0.1559, 0.8059], ["Be", 0.0444, 0.1053, 0.7057], ["O", 0.0917, 0.2136, 0.9751], ["O", 0.0804, 0.4111, 0.8735], ["N", 0.861, 0.705, 0.6768], ["N", 0.3803, 0.2497, 0.7704], ["Ta", 0.7233, 0.1352, 0.5577], ["O", 0.9106, 0.4114, 0.5809], ["O", 0.3542, 0.0323, 0.5886], ["O", 0.3085, 0.6369, 0.9168], ["Be", 0.8504, 0.6957, 0.9332], ["O", 0.9379, 0.6374, 0.5976], ["Be", 0.6774, 0.5955, 0.7536], ["O", 0.1622, 0.8882, 0.5705], ["Be", 0.2324, 0.2513, 0.5528], ["Ta", 0.4288, 0.3623, 0.6374], ["Be", 0.8642, 0.2084, 0.8717], ["O", 0.5204, 0.6561, 0.9578], ["O", 0.3153, 0.9675, 0.7822], ["Be", 0.1981, 0.4124, 0.8384], ["O", 0.2537, 0.5326, 0.8519], ["Be", 0.8372, 0.8695, 0.5326], ["Be", 0.0247, 0.0011, 0.6438], ["O", 0.3173, 0.6305, 0.6986], ["O", 0.8897, 0.8815, 0.4776], ["O", 0.7215, 0.7328, 0.9329], ["O", 0.5455, 0.6478, 0.742], ["O", 0.1346, 0.4963, 0.7243], ["O", 0.8879, 0.5911, 0.9063], ["Ta", 0.1655, 0.5642, 0.9046], ["Be", 0.6347, 0.3933, 0.7131], ["Be", 0.9323, 0.6315, 0.8605], ["Be", 0.7085, 0.8582, 0.9189], ["N", 0.1428, 0.0946, 0.6633], ["Be", 0.0523, 0.4411, 0.7589], ["O", 0.1587, 0.3898, 0.7889], ["Be", 0.4082, 0.7325, 0.8226], ["O", 0.3446, 0.5055, 0.6244], ["Be", 0.6117, 0.6155, 0.8378], ["O", 0.292, 0.3059, 0.8444], ["Be", 0.8894, 0.1234, 0.6355], ["O", 0.7703, 0.1169, 0.8575], ["Be", 0.247, 0.8141, 0.77], ["Be", 0.6155, 0.4162, 0.8008], ["O", 0.9803, 0.0488, 0.5996], ["N", 0.5091, 0.4707, 0.5026], ["Ta", 0.2212, 0.511, 0.6667], ["O", 0.02, 0.9325, 0.9037], ["O", 0.4422, 0.858, 0.8404], ["O", 0.6196, 0.1162, 0.4799], ["O", 0.7993, 0.6752, 0.7633], ["O", 0.5225, 0.433, 0.6825], ["Ta", 0.4694, 0.2181, 0.8193], ["Be", 0.079, 0.883, 0.7482], ["O", 0.1123, 0.2223, 0.574], ["O", 0.3685, 0.4843, 0.9802], ["Be", 0.5566, 0.4486, 0.881], ["O", 0.0041, 0.2238, 0.7336], ["N", 0.7909, 0.9636, 0.938], ["Be", 0.3801, 0.5611, 0.8715], ["O", 0.2988, 0.8283, 0.6422], ["O", 0.1608, 0.1832, 0.8935], ["O", 0.7741, 0.5501, 0.5406], ["Ta", 0.0235, 0.8437, 0.8482], ["O", 0.9243, 0.0467, 0.6821], ["Ta", 0.8857, 0.3286, 0.7034], ["O", 0.5847, 0.629, 0.5636], ["O", 0.9405, 0.7726, 0.9588], ["Be", 0.909, 0.3395, 0.5387], ["O", 0.955, 0.8376, 0.5604], ["O", 0.1388, 0.6619, 0.6518], ["O", 0.5277, 0.8922, 0.7478], ["O", 0.9526, 0.2557, 0.6487], ["O", 0.6529, 0.5501, 0.883], ["Ta", 0.62, 0.4573, 0.5447], ["O", 0.3065, 0.2748, 0.5951], ["Be", 0.5775, 0.8535, 0.8463], ["N", 0.6303, 0.1403, 0.9651], ["O", 0.0479, 0.8642, 0.6477], ["O", 0.6076, 0.9118, 0.6257], ["O", 0.0764, 0.6888, 0.8758], ["O", 0.3742, 0.0968, 0.8486], ["Ta", 0.2477, 0.9526, 0.6749], ["O", 0.6372, 0.7596, 0.8132], ["O", 0.6896, 0.5283, 0.8002], ["O", 0.3822, 0.0258, 0.7022], ["O", 0.3867, 0.8585, 0.9792], ["Be", 0.2492, 0.1746, 0.8552], ["O", 0.2721, 0.7693, 0.5057], ["O", 0.7166, 0.506, 0.9531], ["O", 0.7567, 0.1125, 0.6201], ["O", 0.5952, 0.1236, 0.8017], ["O", 0.0374, 0.039, 0.5195], ["O", 0.7333, 0.2921, 0.7052], ["Ta", 0.0708, 0.7436, 0.5977], ["O", 0.3451, 0.7234, 0.7791], ["O", 0.8881, 0.4617, 0.6657], ["Be", 0.927, 0.913, 0.9477], ["Be", 0.245, 0.7368, 0.6793], ["O", 0.7411, 0.74, 0.5961], ["N", 0.275, 0.338, 0.6746], ["O", 0.9629, 0.403, 0.4981], ["O", 0.914, 0.4381, 0.7526], ["O", 0.2259, 0.0155, 0.9503], ["O", 0.553, 0.6684, 0.6565], ["Be", 0.8223, 0.5713, 0.6855], ["O", 0.4431, 0.4725, 0.9061], ["O", 0.7428, 0.7679, 0.5149], ["O", 0.1276, 0.6044, 0.9731], ["Be", 0.206, 0.0511, 0.7768], ["O", 0.6507, 0.9176, 0.8789], ["Be", 0.1965, 0.6608, 0.5223], ["O", 0.7694, 0.9903, 0.5396], ["Be", 0.8397, 0.7038, 0.6261], ["Be", 0.0334, 0.9515, 0.5607], ["Be", 0.3601, 0.3865, 0.9414], ["O", 0.956, 0.8529, 0.7286], ["Be", 0.8438, 0.5356, 0.7878], ["O", 0.1689, 0.6453, 0.5683], ["Be", 0.1499, 0.3173, 0.9031], ["O", 0.9958, 0.9972, 0.9807], ["O", 0.9996, 0.0072, 0.828], ["Be", 0.9455, 0.4035, 0.8544], ["N", 0.8818, 0.7714, 0.8393], ["O", 0.8874, 0.2049, 0.5469], ["Be", 0.2351, 0.4655, 0.7567], ["O", 0.0911, 0.0294, 0.7489], ["N", 0.7002, 0.306, 0.5221], ["O", 0.7026, 0.5281, 0.7088], ["O", 0.4654, 0.1881, 0.6448], ["O", 0.2205, 0.4074, 0.9301], ["O", 0.3646, 0.4871, 0.7579]]}, "definitions": "The barrier for holes is the channel's valence edge less the insulator's, and that for electrons is the insulator's conduction edge less the channel's. By our own rule, the glass's valence edge passes over one filled level for every 20 anions, which in oxides usually puts it 0.2 to 0.7 eV under the highest, and with nitrogen can put it further. Its conduction edge passes over up to as many empty levels that are spread over fewer than ten atoms.", "run_times": ["r²SCAN and HSE06 on the channel's crystal in our DFT code (8 atoms): 44 s on 16 vCPUs (Intel Xeon).", "melt, quench and vibrations of the glass with PET-MAD, 6 runs (134 atoms): 3,016 to 3,770 s each on 4 vCPUs (AMD EPYC).", "r²SCAN relaxation of the glass in our DFT code, 6 runs (134 atoms): 160 to 392 s each on 16 vCPUs (AMD EPYC, Intel Xeon).", "levels of the glass in our DFT code, once with HSE06 and twice with dielectric-dependent PBE0, 6 runs (134 atoms): 211 to 524 s each on 16 vCPUs (AMD EPYC, Intel Xeon).", "melt and quench of the insulator on the channel with PET-MAD, 10 runs (271 atoms): 754 to 2,541 s each on 16 vCPUs (AMD EPYC, Intel Xeon).", "r²SCAN relaxation of the stack in our DFT code, 10 runs (271 atoms): 244 to 403 s each on 16 vCPUs (AMD EPYC, Intel Xeon)."]}